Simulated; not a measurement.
{"material": "amorphous SiO₂/largely crystalline HfO₂ with an oxide layer of 50% Hg and 50% Ta", "family": "dipole layers between amorphous silica and largely crystalline hafnia", "design": {"dopant": "Hg", "codopant": "Ta", "share": 50}, "added_cations_1e14_per_cm2": {"Hg": 3.63, "Ta": 3.63}, "method": "Learned potentials made this structure. NEP89 quenched the two films, and PET-MAD relaxed them, and then, with every mass set to 25 u, melted the middle of the stack at 5000 K, held it at 3200 K for 4.5 ps, cooled it to 1400 K in 9 ps and then to 100 K, and relaxed it. r²SCAN at 500 eV (PAW, Γ point, dipole correction) then relaxed it for up to 12 steps, towards 0.12 eV/Å. Atoms tagged 0 stayed where the potentials put them, and those tagged 2 moved as one body. The undoped stacks' and crystalline oxides' values were calculated beforehand in the DFT code, with the same PAW files. A threshold shift is the vacuum step of a blank, which is the same stack with a layer of HfO₂, less this stack's.", "check_against_measurements": "This method missed its check: for six elements, differences between mean shifts were 0.32 V off, where 0.25 was allowed and predicting no change gives 0.44. That supports a large change's direction, and not its size. The other quantities are unchecked. No measured shift was compared for Hg.", "limits": "There is no silicon channel, gate metal or fixed charge, and the layer was put at the interface by hand. The potentials have no explicit long-range electrostatics. PET-MAD's energies favour large dipoles more than r²SCAN's do, so it probably exaggerates differences between layers. The slab's free faces can set its gap. The melt's height is fixed by an assumed volume for each oxide, which the added thickness mostly repeats.", "note": "This is one small glass. Its step scatters from glass to glass by 0.6 to 1.2 V, depending on the layer, so only the mean of many is a prediction. A state's shares are as the DFT code divides it among the atoms, and another division would give other shares.", "zero_of_the_shifts": "The blank only adds HfO₂ to HfO₂, which should shift nothing, yet its vacuum step lies 0.26 ± 0.05 V from that of the stack with no layer, for an unknown cause. So the zero of these shifts is unsure by about that much, and those from the blank were mostly more negative than the measured ones.", "left_out_of_the_mean_because": "the gap was under 0.2 eV", "r2SCAN": {"vacuum_step_hafnia_less_silica_eV": -0.312, "slab_gap_eV": 0.033, "highest_filled_state_shares": {"Si": 0.01, "O": 0.53, "Hf": 0.01, "Hg": 0.44, "Ta": 0.01}, "lowest_empty_state_shares": {"Si": 0.01, "O": 0.81, "Hf": 0.03, "Hg": 0.15, "Ta": 0.0}, "threshold_shift_V": -1.77, "largest_force_left_eV_per_angstrom": 0.087, "dopants": {"Hg": {"effective_coordination_number": 3.3, "oxygen_bond_angstrom": 2.299, "share_of_its_oxygens_on_Si": 0.69, "share_of_its_oxygens_on_Hf": 0.15}, "Ta": {"effective_coordination_number": 4.77, "oxygen_bond_angstrom": 1.927, "share_of_its_oxygens_on_Si": 0.35, "share_of_its_oxygens_on_Hf": 0.6}}, "Si_O_Si_bridges": 43, "oxygens_on_one_Si": 10, "O_O_bonds": 0}, "structure_from_the_learned_potentials": {"cell_angstrom": [10.5, 10.5, 29.0], "elements": "Si Si Si O O Si O Si O O O O O Si O Si O Si O O O Si O O Si O O O O O Si Si Si O Si Si O Si O O O O Si O Si O O O O O Si Si O O O Si Si O O O Si O O Si O O O O O O O O Hf O O O Hf O O O O O O O O O O O Hf Hf O O O O Hf O Hf Hf Hf Hf Hf O O O O Hf O Hf O Hf Hf O O O O Hf O O Hf O Hf Hf Hf O O Hf Hf O Hf Hf O O O O Hf O O O O O O O O O O O Hg O O Hg Hg Hg O Ta O O O O Ta Ta O O O O Ta O", "tags": "1000001001111010101000100000111111001100000110100011111111101111011010001222122122122221111112211121212112121222112111222112211122122121112212211111111111111111111111", "positions_angstrom": [[6.588, 6.772, 13.873], [4.351, 6.326, 8.609], [2.448, 8.462, 7.76], [2.838, 4.144, 5.92], [7.627, 9.33, 5.062], [5.653, 1.527, 7.51], [4.961, 0.944, 8.861], [7.677, 0.293, 5.757], [6.146, 0.677, 6.19], [2.58, 4.22, 12.03], [9.415, 7.664, 11.95], [3.958, 6.182, 10.209], [5.119, 7.499, 13.665], [7.079, 5.138, 5.863], [7.315, 10.005, 9.714], [1.261, 4.443, 6.17], [2.626, 4.199, 9.572], [0.442, 7.311, 6.111], [4.886, 9.212, 10.226], [1.574, 8.473, 6.377], [0.241, 3.421, 5.369], [9.214, 2.897, 5.685], [7.25, 6.113, 12.487], [8.537, 1.519, 5.026], [8.112, 7.9, 5.693], [5.745, 7.101, 8.451], [7.882, 7.853, 7.313], [10.353, 6.924, 7.562], [0.47, 3.461, 10.464], [9.144, 10.222, 11.578], [0.148, 7.473, 9.069], [8.917, 10.078, 9.988], [7.938, 7.149, 11.426], [0.445, 6.037, 9.834], [7.291, 6.694, 8.303], [4.309, 4.074, 6.599], [6.905, 8.368, 11.625], [10.022, 9.143, 12.444], [3.362, 9.729, 8.108], [4.557, 2.524, 6.911], [8.149, 4.062, 5.301], [8.451, 0.153, 7.175], [8.473, 1.536, 8.043], [9.614, 8.69, 9.461], [3.987, 10.304, 9.468], [7.405, 5.312, 7.454], [1.524, 8.317, 9.07], [3.285, 7.091, 7.675], [7.002, 2.208, 8.113], [9.685, 7.836, 5.258], [6.281, 9.66, 10.932], [1.252, 3.242, 11.922], [7.933, 6.608, 9.837], [6.598, 5.724, 15.094], [0.166, 3.799, 12.948], [9.881, 4.073, 14.324], [2.176, 0.13, 12.003], [9.298, 1.03, 9.348], [3.126, 10.044, 13.23], [4.376, 4.826, 8.033], [3.593, 4.66, 10.786], [8.424, 4.765, 16.683], [1.601, 1.662, 12.262], [1.066, 4.557, 9.389], [0.984, 4.418, 7.79], [2.944, 0.345, 10.572], [6.049, 0.319, 12.015], [9.368, 2.627, 7.283], [10.015, 5.642, 14.774], [7.318, 6.586, 5.128], [1.026, 5.926, 5.532], [5.529, 4.662, 5.673], [1.311, 9.971, 19.82], [3.819, 6.397, 22.151], [6.306, 1.151, 23.91], [3.819, 9.896, 22.153], [6.562, 3.019, 19.806], [6.348, 6.397, 21.954], [1.101, 6.393, 21.975], [5.306, 4.672, 20.394], [6.305, 4.648, 23.908], [3.507, 1.143, 23.971], [5.187, 1.112, 20.368], [8.746, 8.145, 23.974], [1.061, 4.644, 23.931], [6.306, 8.153, 23.904], [9.075, 2.89, 22.159], [5.188, 9.974, 18.351], [6.587, 9.876, 19.811], [3.853, 8.329, 18.382], [6.086, 2.931, 15.931], [10.298, 4.262, 20.362], [4.04, 8.819, 16.08], [6.348, 9.904, 21.95], [2.358, 6.394, 23.554], [2.7, 2.758, 18.136], [1.38, 6.5, 19.774], [9.423, 4.466, 18.569], [10.193, 1.142, 22.454], [9.109, 1.036, 18.52], [7.599, 9.895, 23.538], [2.286, 4.775, 19.923], [1.102, 9.895, 21.973], [2.519, 1.219, 20.199], [2.695, 10.057, 18.284], [2.357, 2.892, 23.554], [2.243, 7.395, 14.566], [10.19, 4.642, 22.456], [7.957, 9.872, 18.303], [7.599, 6.395, 23.541], [2.358, 9.894, 23.555], [9.075, 9.893, 22.157], [10.474, 8.339, 20.323], [2.525, 8.165, 19.981], [6.35, 2.893, 21.951], [1.428, 2.95, 19.892], [8.64, 1.241, 16.401], [10.011, 6.389, 18.947], [7.598, 2.891, 23.54], [3.506, 8.144, 23.97], [4.937, 4.646, 22.435], [1.25, 6.332, 16.129], [6.318, 6.414, 19.772], [1.103, 2.888, 21.972], [3.821, 2.895, 22.155], [9.202, 8.247, 18.592], [3.969, 1.159, 18.746], [8.355, 3.512, 14.252], [4.936, 8.148, 22.432], [4.938, 1.146, 22.434], [2.178, 7.073, 17.73], [1.062, 8.146, 23.931], [8.745, 4.641, 23.972], [7.668, 8.033, 19.999], [10.191, 8.144, 22.456], [8.04, 2.862, 18.196], [10.426, 1.105, 20.288], [0.601, 4.855, 17.348], [1.062, 1.146, 23.931], [8.748, 1.141, 23.973], [7.645, 4.884, 19.547], [9.076, 6.394, 22.162], [3.505, 4.646, 23.969], [5.123, 8.176, 20.217], [10.456, 3.1, 15.47], [10.014, 7.509, 16.53], [0.579, 0.207, 15.067], [4.994, 6.514, 18.169], [2.45, 4.592, 15.748], [5.568, 2.186, 11.563], [5.162, 4.69, 16.998], [8.179, 3.48, 11.153], [7.678, 1.187, 20.007], [1.558, 3.18, 16.642], [7.735, 7.763, 14.507], [0.143, 2.647, 18.222], [5.273, 2.708, 18.386], [10.464, 9.913, 18.275], [3.664, 8.51, 14.367], [8.394, 6.6, 15.926], [1.896, 1.451, 15.906], [9.999, 9.364, 14.02], [1.039, 9.477, 11.859], [7.663, 7.167, 17.518], [7.886, 2.914, 16.074], [5.03, 4.009, 11.023]]}, "structure_after_r2SCAN": {"cell_angstrom": [10.5, 10.5, 29.0], "elements": "Si Si Si O O Si O Si O O O O O Si O Si O Si O O O Si O O Si O O O O O Si Si Si O Si Si O Si O O O O Si O Si O O O O O Si Si O O O Si Si O O O Si O O Si O O O O O O O O Hf O O O Hf O O O O O O O O O O O Hf Hf O O O O Hf O Hf Hf Hf Hf Hf O O O O Hf O Hf O Hf Hf O O O O Hf O O Hf O Hf Hf Hf O O Hf Hf O Hf Hf O O O O Hf O O O O O O O O O O O Hg O O Hg Hg Hg O Ta O O O O Ta Ta O O O O Ta O", "tags": "1000001001111010101000100000111111001100000110100011111111101111011010001222122122122221111112211121212112121222112111222112211122122121112212211111111111111111111111", "positions_angstrom": [[6.438, 6.67, 13.723], [4.351, 6.326, 8.609], [2.448, 8.462, 7.76], [2.838, 4.144, 5.92], [7.627, 9.33, 5.062], [5.653, 1.527, 7.51], [4.964, 0.946, 8.864], [7.677, 0.293, 5.757], [6.146, 0.677, 6.19], [2.539, 4.215, 12.005], [9.389, 7.609, 11.903], [3.944, 6.161, 10.208], [4.959, 7.331, 13.457], [7.079, 5.138, 5.863], [7.284, 9.962, 9.686], [1.261, 4.443, 6.17], [2.612, 4.162, 9.562], [0.442, 7.311, 6.111], [4.847, 9.21, 10.229], [1.574, 8.473, 6.377], [0.241, 3.421, 5.369], [9.214, 2.897, 5.685], [7.194, 6.027, 12.371], [8.537, 1.519, 5.026], [8.112, 7.9, 5.693], [5.745, 7.101, 8.451], [7.882, 7.853, 7.313], [10.353, 6.924, 7.562], [0.44, 3.446, 10.42], [9.071, 10.175, 11.572], [0.151, 7.469, 9.067], [8.883, 10.056, 9.973], [7.914, 7.106, 11.385], [0.458, 6.035, 9.833], [7.291, 6.694, 8.303], [4.309, 4.074, 6.599], [6.874, 8.317, 11.587], [9.972, 9.088, 12.403], [3.362, 9.729, 8.108], [4.557, 2.524, 6.911], [8.149, 4.062, 5.301], [8.451, 0.153, 7.175], [8.473, 1.536, 8.043], [9.612, 8.689, 9.447], [3.972, 10.315, 9.46], [7.405, 5.312, 7.454], [1.524, 8.315, 9.068], [3.285, 7.091, 7.675], [7.002, 2.208, 8.113], [9.685, 7.836, 5.258], [6.26, 9.624, 10.913], [1.23, 3.221, 11.874], [7.958, 6.583, 9.804], [6.471, 5.605, 14.927], [0.115, 3.772, 12.875], [9.749, 4.043, 14.194], [2.124, 0.116, 11.953], [9.267, 1.023, 9.364], [3.086, 10.012, 13.142], [4.376, 4.826, 8.033], [3.571, 4.64, 10.772], [8.287, 4.683, 16.478], [1.561, 1.648, 12.216], [1.057, 4.556, 9.377], [0.984, 4.418, 7.79], [2.896, 0.354, 10.528], [6.056, 0.281, 12.01], [9.368, 2.627, 7.283], [9.842, 5.618, 14.607], [7.318, 6.586, 5.128], [1.026, 5.926, 5.532], [5.529, 4.662, 5.673], [1.219, 9.882, 19.591], [3.705, 6.328, 21.913], [6.192, 1.082, 23.672], [3.705, 9.828, 21.915], [6.432, 2.891, 19.576], [6.234, 6.329, 21.715], [0.987, 6.324, 21.736], [5.164, 4.589, 20.102], [6.191, 4.58, 23.669], [3.392, 1.075, 23.733], [5.089, 1.076, 20.107], [8.632, 8.076, 23.735], [0.946, 4.575, 23.692], [6.192, 8.085, 23.665], [8.961, 2.822, 21.921], [5.073, 9.901, 18.132], [6.472, 9.8, 19.588], [3.749, 8.238, 18.172], [5.959, 2.828, 15.677], [10.26, 4.24, 20.121], [3.965, 8.643, 15.914], [6.234, 9.836, 21.711], [2.243, 6.326, 23.316], [2.575, 2.712, 17.926], [1.247, 6.427, 19.56], [9.278, 4.391, 18.355], [10.079, 1.073, 22.216], [8.99, 0.955, 18.293], [7.484, 9.827, 23.3], [2.188, 4.682, 19.744], [0.988, 9.827, 21.735], [2.425, 1.117, 19.958], [2.575, 9.968, 18.032], [2.243, 2.824, 23.315], [2.075, 7.368, 14.386], [10.076, 4.573, 22.218], [7.841, 9.787, 18.081], [7.484, 6.326, 23.302], [2.243, 9.826, 23.316], [8.961, 9.824, 21.919], [10.374, 8.256, 20.073], [2.412, 8.081, 19.768], [6.236, 2.825, 21.713], [1.309, 2.822, 19.677], [8.489, 1.137, 16.174], [9.854, 6.31, 18.754], [7.484, 2.823, 23.302], [3.392, 8.076, 23.732], [4.823, 4.578, 22.196], [1.107, 6.307, 15.942], [6.269, 6.382, 19.503], [0.989, 2.82, 21.733], [3.707, 2.827, 21.917], [9.098, 8.183, 18.378], [3.848, 1.068, 18.501], [8.235, 3.455, 14.008], [4.822, 8.08, 22.194], [4.824, 1.078, 22.196], [2.059, 6.994, 17.531], [0.948, 8.077, 23.693], [8.63, 4.573, 23.733], [7.575, 7.977, 19.806], [10.077, 8.076, 22.218], [7.898, 2.788, 17.956], [10.336, 1.057, 20.045], [0.485, 4.828, 17.194], [0.948, 1.077, 23.693], [8.634, 1.072, 23.734], [7.546, 4.762, 19.458], [8.962, 6.325, 21.923], [3.39, 4.577, 23.731], [5.033, 8.085, 19.966], [10.219, 3.07, 15.382], [9.85, 7.45, 16.382], [0.466, 0.128, 14.966], [4.886, 6.422, 17.938], [2.254, 4.557, 15.504], [5.497, 2.123, 11.54], [5.049, 4.602, 16.778], [8.171, 3.352, 11.358], [7.582, 1.111, 19.778], [1.413, 3.155, 16.455], [7.53, 7.704, 14.389], [0.004, 2.588, 18.01], [5.151, 2.638, 18.109], [10.357, 9.854, 18.047], [3.56, 8.405, 14.198], [8.23, 6.528, 15.77], [1.748, 1.458, 15.678], [9.912, 9.243, 13.983], [0.969, 9.476, 11.81], [7.506, 7.011, 17.409], [7.758, 2.812, 15.86], [4.995, 3.963, 11.026]]}, "run_times": ["melt and quench of 2 cells with the learned potential PET-MAD, 64 runs (166 atoms): 2,967 to 5,848 s each on 4 vCPUs (AMD EPYC, Intel Xeon).", "r²SCAN relaxation, 120 runs (166 atoms): 178 to 1,209 s each on 16 vCPUs (AMD EPYC, Intel Xeon).", "HSE06 single point, 3 runs (166 atoms): 631 to 930 s each on 16 vCPUs (AMD EPYC, Intel Xeon)."]}